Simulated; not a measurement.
{"formula": "Cd2BeO3", "space_group": "Cmc2_1", "property": "refractive index and optical absorption", "method": {"name": "r²SCAN by independent particles, moved to HSE06's gap, without excitons, local fields, phonons or spin–orbit coupling", "program": "dft", "known_error": "In our tests on 54 crystals with direct gaps over 1.2 eV, it missed the refractive index measured below the gap by 3% on average, while Abbe numbers were about a quarter too high, and absorption near the edge was often only half the measured."}, "notes": ["The onsets share the error of HSE06's gap. In our tests on 31 oxides and halides of Zn, Cd, Ga, In, Ge, Sn or Sb, HSE06's gap was nearly always narrower than the measured one, by 0.55 eV on average.", "The remaining notes are on the crystal's structure and ground state.", "The gap of an oxide of Zn, Cd, In or tetravalent Sn in r²SCAN is often half the real one."], "values": {"refractive_index_at_long_wavelengths": 2.03, "electronic_permittivity": 4.13, "refractive_index_at_589_nm": 2.16, "refractive_index_at_589_nm_by_polarisation": {"along a": 2.17, "along b": 2.16, "along c": 2.14}, "birefringence_at_long_wavelengths": 0.011, "birefringence_at_589_nm": 0.023, "abbe_number": null, "onset_of_direct_absorption_at_1_per_μm_eV": 2.44, "onset_above_band_gap_eV": 0.29, "onset_of_direct_absorption_at_10_per_μm_eV": 3.21, "direct_absorption_at_589_nm_per_μm": 0, "efficiency_of_an_ideal_solar_cell_0.5_μm_thick_by_direct_absorption_percent": 11.8}, "structure": {"cell": {"a": 10.066, "b": 5.78, "c": 4.972}, "sites": [["Cd", "8b", 0.1554, 0.186, 0], ["Be", "4a", 0, 0.3484, 0.4795], ["O", "4a", 0, 0.4127, 0.1562], ["O", "8b", 0.1367, 0.1936, 0.5453]], "relaxed_in": "r²SCAN", "starting_structure": "a calculated one from the Alexandria database"}, "ground_state": {"method": "r²SCAN", "program": "dft", "energy_above_hull_meV_per_atom": 82, "magnetic_order": "none"}, "notes_on_the_results": {"notes": ["Every transition is moved up by 0.96 eV, which makes the least direct gap 2.40 eV, as in HSE06. The band gap in HSE06 is 2.15 eV, and without phonons nothing is absorbed between the two.", "The transition across r²SCAN's least direct gap, at Γ, is allowed: its Kane energy 2|p|²/m is 1.58 eV, as a mean over polarisations (4.7 along a, 0.00 along b and 0.00 along c). Another strong transition lies only 0.06 eV higher, and isn't counted.", "Some polarisation reaches 1 per μm at 2.40 eV, and at 2.65 eV all of them do, a spread of 0.24 eV. By axis, it is first reached at 2.40 eV along a, 2.46 eV along b and 2.65 eV along c.", "Up to 9 eV, the mean ε₂, smoothed, has a peak of 2.5 at 7.2 eV.", "The mean index rises by 0.1858 from 656 to 486 nm, for an Abbe number of 6.2, which doesn't count, since the crystal absorbs at or near those wavelengths.", "Sunlight (AM1.5G) offers 11.6 mA/cm² above the band gap of 2.15 eV, of which a film 500 nm thick on a mirror, with no reflection at its front, absorbs 7.0 by direct transitions. With only the radiative loss of a perfect absorber with that gap, a film's efficiency would be 11.8%."]}, "run_times": {"this_property": ["HSE06 single point with band energies (12 atoms, 150 k-points, bands at 6 k-points): 49 s on 16 vCPUs (AMD EPYC).", "r²SCAN single point with independent-particle optics, 2 runs (12 atoms, 120 k-points): 11 s (1 k-point for the optics, 16 empty bands) and 3.5 min (34 empty bands) on 4 vCPUs (AMD EPYC).", "Together these used 28 vCPU-minutes."]}}